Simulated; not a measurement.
{"formula": "VRh5In4", "space_group": "P4/mmm", "property": "relaxed structure and formation energy", "method": {"name": "r²SCAN", "program": "dft", "known_error": "On magnetic metals in our tests, it missed measured formation enthalpies by 0.08 eV per atom and volumes by 2% on average. Its competing phases and elements may have used any of our builds. Put on one zero, their energies agreed within 0.13 meV per atom in nine of ten, but about one magnetic run in fifty ended in another state."}, "notes": ["A learned potential took the relaxation's first steps, and DFT finished it. No distortion of lower symmetry was looked for, except any that an order of spins or orbitals brings, so the crystal may be unstable against one.", "The hull is built from a list of measured and predicted phases of these elements, in the same method. Most of those were relaxed by a learned potential and then loosely by DFT, which in a few left the potential's cell as it was.", "In our tests the cohesive energies of 22 transition metals missed by 0.4 eV per atom on average, and a compound carries its elements' errors in proportion.", "The states at the Fermi level are averaged over about 0.1 eV.", "A label such as Rh1 counts that element's sites, in the structure's order.", "The formation energy is relative to bcc V, fcc Rh and tetragonal In.", "Our list of phases has no other structure of this formula, so none was compared.", "r²SCAN can give a metal moments that are too large, or that the real one lacks, and can choose the wrong order."], "caution": "Some of these results are doubtful; see the notes after them.", "structure": {"cell": {"a": 3.104, "c": 16.574}, "sites": [["V", "1a", 0, 0, 0], ["Rh", "1d", 0.5, 0.5, 0.5], ["Rh", "2h", 0.5, 0.5, 0.0853], ["Rh", "2h", 0.5, 0.5, 0.2944], ["In", "2g", 0, 0, 0.1925], ["In", "2g", 0, 0, 0.3976]], "relaxed_in": "r²SCAN", "before_relaxation": {"source": "a calculated one from the Alexandria database", "space_group": "P4/mmm", "cell": {"a": 3.17, "c": 16.298}, "sites": [["V", "1a", 0, 0, 0], ["Rh", "1d", 0.5, 0.5, 0.5], ["Rh", "2h", 0.5, 0.5, 0.0861], ["Rh", "2h", 0.5, 0.5, 0.2938], ["In", "2g", 0, 0, 0.1917], ["In", "2g", 0, 0, 0.3969]]}}, "values": {"formation_energy_eV_per_atom": -0.475, "energy_above_hull_meV_per_atom": 25, "cohesive_energy_eV_per_atom": 4.62, "band_gap_eV": 0.0, "states_at_fermi_level_per_eV_per_atom": 0.54, "unenhanced_sommerfeld_coefficient_mJ_per_K2_per_mol_of_atoms": 1.27, "density_g_per_cm3": 10.65, "volume_Å3_per_atom": 15.97, "magnetic_order": "antiferromagnetic", "kind_of_order_is_decided_in_this_method": true, "net_moment_μB_per_formula_unit": 0.0, "dimensions_of_bonding": 3, "is_polar": false, "nearest_neighbours_Å": {"V–Rh": 2.61, "Rh–In": 2.77}, "neighbours": {"V": "8 Rh at 2.61 Å, 4 V at 3.10 Å and 2 In at 3.19 Å", "Rh1": "8 In at 2.77 Å and 4 Rh at 3.10 Å", "Rh2": "4 V at 2.61 Å, 4 In at 2.82 Å and 5 Rh (1 at 2.83 and 4 at 3.10 Å)", "Rh3": "8 In (4 at 2.77 and 4 at 2.78 Å) and 4 Rh at 3.10 Å", "In1": "8 Rh (4 at 2.77 and 4 at 2.82 Å), 4 In at 3.10 Å and 1 V at 3.19 Å", "In2": "8 Rh (4 at 2.77 and 4 at 2.78 Å) and 4 In at 3.10 Å"}, "lowest_mixture_of_other_formulas": [{"formula": "RhIn", "space_group": "Pm-3m", "share_of_atoms": 0.8, "formation_energy_eV_per_atom": -0.515, "structure_is_from": "the Materials Project"}, {"formula": "VRh", "space_group": "Cmmm", "share_of_atoms": 0.2, "formation_energy_eV_per_atom": -0.442, "structure_is_from": "the Materials Project"}], "energy_above_that_mixture_meV_per_atom": 25}, "notes_on_the_results": {"notes": ["In its magnetic order, a distortion strains the crystal by up to 0.3%, which is averaged out in the structure that is given."]}, "run_times": {"relaxation_and_ground_state": ["The learned potential PET-OMat, first guess at the structure, which DFT may not use (10 atoms): 18 s on 4 vCPUs (AMD EPYC).", "r²SCAN single point, 7 runs (10 atoms): from 10 s (324 k-points, light settings) to 38 s (512 k-points, spin-polarised) on 4 vCPUs (AMD EPYC), summing to 2.9 min.", "r²SCAN single point, 10 runs (spin-polarised): from 13 s (20 atoms, 196 k-points, light settings) to 69 s (40 atoms, 128 k-points, light settings) on 16 vCPUs (AMD EPYC), summing to 5.2 min.", "r²SCAN relaxation, 2 runs (spin-polarised): 35 s (10 atoms, 288 k-points, 11 steps) and 48 s (20 atoms, 120 k-points, 5 steps) on 16 vCPUs (AMD EPYC).", "r²SCAN single point with band energies (20 atoms, 256 k-points, bands at 166 k-points, spin-polarised): 81 s on 16 vCPUs (AMD EPYC).", "Together these used 2.3 vCPU-hours."]}}